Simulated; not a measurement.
{"formula": "CuC4ONH7Cl", "space_group": "C2/m", "property": "surface energy and band edges", "of": {"face": "(0 1 0)", "termination": "2 H, with Cl at 0.28 Å beneath it as cut"}, "method": {"name": "r²SCAN+rVV10 on a slab, with HSE06 for the band edges that are marked so", "program": "dft", "known_error": "In our tests on ten faces, ionisation energies were on average 0.4 eV off in HSE06 and 0.8 in r²SCAN, and up to 1.1 and 1.7 too low (MgO), and seven faces' affinities 0.3 and 0.4 eV off on average, and up to 0.9 and 1.2; the surface energy is untested."}, "notes": ["Layers, chains or molecules can stay where the learned potential left them, with forces under the limit, so the outer atoms' moves are unsure.", "The cut breaks no bond between nearest neighbours.", "The slab is bare and stoichiometric. A learned potential (PET-OMat) chose its cut and starting positions, from which r²SCAN+rVV10 relaxed it, with its middle held. A reconstruction may have been missed.", "The remaining notes are on the crystal's structure and ground state.", "r²SCAN binds monovalent Cu in halides too weakly against divalent Cu and the metal, by 0.3 to 0.5 eV for each Cu atom in our tests against measurement. So it makes the real CuCl, CuBr and CuI unstable, and halides with less Cu too stable.", "r²SCAN+rVV10 puts Cu's and Ag's filled d levels too high, so such a compound's gap is typically 0.6 to 1.1 eV too narrow, and can close."], "values": {"surface_energy_J_per_m2": 0.12, "ionisation_energy_eV": 5.57, "electron_affinity_eV": 2.66, "ionisation_energy_hse06_eV": 6.41, "electron_affinity_hse06_eV": 2.26, "gap_at_face_eV": 2.91, "tensile_surface_stress_averaged_over_directions_N_per_m": 0.0, "outer_atoms_move_out_from_slab_middle_A": {"H": 0.04}}, "structure": {"cell": {"a": 11.494, "b": 8.53, "c": 8.085, "beta": 130.55}, "sites": [["N", "4i", 0.0831, 0, 0.7338], ["H", "4i", 0.3261, 0, 0.9474], ["H", "8j", 0.0718, 0.2435, 0.6993], ["H", "8j", 0.1738, 0.1485, 0.6328], ["H", "8j", 0.2432, 0.104, 0.0403], ["Cu", "4i", 0.0883, 0, 0.2454], ["C", "4i", 0.2342, 0, 0.9545], ["C", "4i", 0.2898, 0, 0.4607], ["C", "8j", 0.0719, 0.1414, 0.6182], ["O", "4i", 0.4201, 0, 0.5943], ["Cl", "4g", 0, 0.2106, 0]], "relaxed_in": "r²SCAN+rVV10", "starting_structure": "a measured one from the Crystallography Open Database", "slab": {"atoms": 150, "thickness_A": 21.3, "surface_cell": {"a": 8.08, "b": 8.76, "gamma": 94.0}}}, "ground_state": {"method": "r²SCAN+rVV10", "program": "dft", "energy_above_hull_meV_per_atom": 221, "magnetic_order": "none"}, "notes_on_the_results": {"notes": ["The remaining notes are on the crystal's structure and ground state.", "Its volume ends 5% smaller than in the measured structure from which it began. The calculation leaves out thermal and zero-point expansion."]}, "run_times": {"this_property": ["The learned potential PET-OMat, first guess at the structure, which DFT may not use (30 atoms): 12 s on 4 vCPUs (AMD EPYC).", "The learned potential PET-OMat, screening and relaxations of candidate slabs, 3 runs (at most 128 atoms): from 4.0 min (1 face) to 21 min (12 faces) on 16 vCPUs, summing to 30 min.", "r²SCAN+rVV10 relaxation in a fixed cell, 6 runs (cell with vacuum): from 23 s (90 atoms, 4 k-points, 5 steps) to 32 s (90 atoms, 4 k-points, 7 steps) on 16 vCPUs (AMD EPYC), summing to 2.9 min.", "r²SCAN+rVV10 single point, 11 runs: from 6 s (30 atoms, 54 k-points) to 33 s (150 atoms, 9 k-points, cell with vacuum) on 16 vCPUs (AMD EPYC), summing to 3.0 min.", "r²SCAN+rVV10 single point (30 atoms, 36 k-points): 15 s on 4 vCPUs (AMD EPYC).", "r²SCAN+rVV10 single point with band energies, 3 runs (9 k-points, cell with vacuum): from 36 s (90 atoms, bands at 20 k-points) to 80 s (150 atoms, bands at 16 k-points) on 16 vCPUs (AMD EPYC), summing to 3.0 min.", "r²SCAN+rVV10 single point with band energies, 2 runs (30 atoms, bands at 1 k-point): 13 s (3×3×3 k-mesh) and 15 s (32 k-points) on 4 vCPUs (AMD EPYC).", "HSE06 single point with band energies (30 atoms, 32 k-points, bands at 1 k-point): 30 s on 16 vCPUs (AMD EPYC).", "HSE06 single point, 3 runs (4 k-points, cell with vacuum): from 35 s (60 atoms) to 89 s (90 atoms) on 16 vCPUs (AMD EPYC), summing to 3.2 min.", "Together these used 11 vCPU-hours.", "These runs were for 3 cuts of its faces together."]}}